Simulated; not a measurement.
{"formula": "Zr4RuN2", "space_group": "Cmcm", "property": "Bader charges", "method": {"name": "r²SCAN, with Bader's analysis of the density", "program": "our DFT code", "known_error": "In our tests on over 100 crystals, our DFT code's and VASP's mean charges of an element differed by 0.01 e in the median, and by about 0.3 e at most, in perchlorates, where our DFT code's match a calculation with all the electrons."}, "notes": ["Sites are numbered by element in the order of the structure's list, and are given only where an element's atoms differ by 0.05 e or more.", "A Bader charge is not an oxidation state: in a salt it's usually smaller, and in an alloy it also counts how the atoms share the space.", "Our own script averages the atoms' charges, and gives any maximum of the density on a bond between two like atoms of a non-metal or metalloid to those atoms.", "Electrons between the atoms, as in an electride, count as an atom's unless the density has a maximum there."], "values": {"mean_charges_e": {"Zr": 1.55, "Ru": -2.34, "N": -1.94}, "charges_of_unlike_sites_e": {"Zr1": 1.79, "Zr2": 1.19, "Zr3": 1.62}, "mean_basin_volumes_Å3": {"Zr": 14.1, "Ru": 26.4, "N": 13.0}}, "structure": {"cell": {"a": 3.295, "b": 11.168, "c": 11.819}, "sites": [["Zr", "4a", 0, 0, 0], ["Zr", "4c", 0, 0.4277, 0.25], ["Zr", "8f", 0, 0.2681, 0.6083], ["Ru", "4c", 0, 0.1085, 0.25], ["N", "8f", 0, 0.3671, 0.0583]], "relaxed_in": "r²SCAN", "starting_structure": "a calculated one from the Alexandria database"}, "ground_state": {"method": "r²SCAN", "program": "our DFT code", "energy_above_hull_meV_per_atom": 54, "magnetic_order": "none"}, "run_times": {"this_property": ["Our DFT code, r²SCAN single point with Bader charges (14 atoms, 450 k-points): 12 s on 16 vCPUs (AMD EPYC)."]}}